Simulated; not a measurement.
{"formula": "KVO3", "space_group": "Pbcm", "property": "electric field gradients and quadrupole couplings", "method": {"name": "r²SCAN", "program": "dft", "known_error": "In our tests on 74 crystals, 83 quadrupole couplings of various elements lay typically 10% from the measured ones, and within 25% four times in five, though small ones can be far off."}, "notes": ["The gradients are for atoms at rest. Vzz is the tensor's principal value of largest size. A coupling is the size of eQVzz/h, for the isotope's tabulated quadrupole moment Q (Stone, IAEA, INDC(NDS)-0833, 2021). A site's number counts its element's sites in the structure's order.", "The remaining notes are on the crystal's structure and ground state.", "In a chromate or an alkali metal's vanadate, the gap in r²SCAN can be too wide, as four were by 15 to 23% in our tests."], "caution": "Some of these results are doubtful; see the notes after them.", "structure": {"cell": {"a": 5.189, "b": 10.683, "c": 5.653}, "sites": [["K", "4d", 0.0616, 0.1041, 0.25], ["V", "4d", 0.4761, 0.8396, 0.25], ["O", "4c", 0.4126, 0.25, 0], ["O", "4d", 0.1594, 0.851, 0.25], ["O", "4d", 0.3932, 0.4787, 0.25]], "relaxed_in": "r²SCAN", "starting_structure": "a measured one from the Crystallography Open Database"}, "values": {"sites": {"K": {"Vzz_1e21_V_per_m2": -2.01, "asymmetry": 0.92, "isotope": "39K", "quadrupole_coupling_size_MHz": 2.94, "highest_NQR_line_MHz": 1.67}, "V": {"Vzz_1e21_V_per_m2": 4.17, "asymmetry": 0.92, "Vzz_axis": "along c", "isotope": "51V", "quadrupole_coupling_size_MHz": 5.24, "highest_NQR_line_MHz": 1.02}, "O1": {"Vzz_1e21_V_per_m2": 3.79, "asymmetry": 0.14, "isotope": "17O", "quadrupole_coupling_size_MHz": 2.34, "highest_NQR_line_MHz": 0.701}, "O2": {"Vzz_1e21_V_per_m2": -3.35, "asymmetry": 0.57, "isotope": "17O", "quadrupole_coupling_size_MHz": 2.07, "highest_NQR_line_MHz": 0.589}, "O3": {"Vzz_1e21_V_per_m2": -2.85, "asymmetry": 0.44, "isotope": "17O", "quadrupole_coupling_size_MHz": 1.76, "highest_NQR_line_MHz": 0.51}}}, "ground_state": {"method": "r²SCAN", "program": "dft", "energy_above_hull_meV_per_atom": 0, "magnetic_order": "none"}, "notes_on_the_results": {"notes": ["By Löwdin's projections, V's d orbitals hold 3.30 electrons, and dxy + dx²−y² − (dxz + dyz)/2 − dz² is +0.20, with z along the axis of Vzz. These counts move charge from anions to cations, so they compare only between sites with like neighbours, and to about 0.03 electron. A positive imbalance makes Vzz more positive, but uneven p orbitals, which aren't counted, often outweigh it.", "Where the asymmetry is near 1, Vzz's sign and axis say little."]}, "run_times": {"this_property": ["r²SCAN single point with electric field gradients (20 atoms, 144 k-points): 24 s on 4 vCPUs (AMD EPYC).", "r²SCAN single point (20 atoms, 144 k-points): 30 s on 4 vCPUs (AMD EPYC).", "Together these used 3.6 vCPU-minutes."]}}